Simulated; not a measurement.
{"kind": "the pinning of a ferroelectric domain wall by a point defect", "material": "Hf₀.₅Zr₀.₅O₂ (ordered, in planes that alternate along c)", "phase": "the polar orthorhombic phase (Pca2₁), with its long axis a, its polar and spacer layers of oxygen stacked along b, and its polar axis c. Its non-polar parent is taken as the cubic fluorite", "condition": "on its own relaxed lattice", "wall": "180° wall on (010), with the tetragonal pattern reversed and the polar layers in register, which is locally Pbca", "domains": "B is A under the operation (a,b,−c) about a cation's site of the cubic fluorite. The tetragonal pattern is the oxygen columns' alternating shift along a.", "route": "As the wall moves, the threefold oxygens pass through the cations' plane, into the next tetrahedron along c. A layer that is half switched shears towards the monoclinic phase, and isn't counted as a form of this wall.", "defect": "Ta in place of Hf paired with N in place of O, neutral", "site": "at (0, 0, 0) and (0.25, −0.25, 0.25) of the non-polar parent's cell. The oxygen's site has 3 cation neighbours in A and 3 in B", "method": "Plane-wave PAW DFT at 0 K, with no applied field and no zero-point energy, in our DFT code, whose builds are named with the runs below. The main method is r²SCAN+rVV10, on whose forces the structures were relaxed. The periodic cell has 168 sites and two walls, and is 35 Å long. Its vectors are held at the clean cell's, midway through a step. The defect repeats every 7.3 Å along the wall, one to 53 Å², and every energy is for that area. One wall was put at 4 places, 5.0 Å apart. At each, the defect began on its own site, wherever the switching had carried that, and its diffusion wasn't searched. Deep in a domain the defect lies 12.0 Å or more from either wall. Each time DFT relaxed it, the learned potential PET-MAD then relaxed 11 shaken copies, and DFT tried the lowest other forms that it found, and those from the wall's other places, if any. PET-MAD also relaxed up to 12 starts each time with one nearby oxygen moved by about 1 Å. DFT tried up to three low forms from those, and any like forms from the other places, short of a hop, which lowered none of the structures. Switching carries one part of the defect along, and a wall that leaves it behind wasn't calculated. A wall's stated distance leaves out any slide or lean of under a fifth of a step. At its lowest place, the host's moves and any empty site count from a clean cell whose wall lies only about there, which can shift them by 0.1 Å or more. A climbing elastic band joins each place to the next. It began on the clean wall's path, and on another too where PET-MAD found a lower one from other orders of the moving rows. The values in r²SCAN, PBEsol, LDA and HSE06 are single points on the main method's structures, stretched to each one's own lattice, which tend to agree better than separate relaxations would. Our DFT code's energies are on a shifted 2×2×1 k-mesh, at a cutoff of 540 eV (510 in HSE06). Its search for lower electronic states was on for each of those points, which were closed shells, without spin.", "numerical_checks": "For 55 cases in AlN, GaN and ZnO, a cell of 1.5 or 2 times the area, with longer columns, changed 54 bindings by 0.012 eV on average (7% of their mean size, and 0.15 eV at most, though some under 0.04 eV rose by half or more), and one by 0.22 eV, or 46% (GaN's N vacancy with a charge of +3, which took another form in the wider cell). But the barrier through the defect, less the clean wall's, fell in 46 of the 47 that have one, on average by about 100% of its mean size, and in nine enough to change its sign. For three defects in PbTiO₃, at 2.25 times the area, those two changes were 27% and 87%. For six at HfO₂'s Pbca wall, at twice the area, they were 7% and 104%, and for a charged vacancy the second changed sign. At another of HfO₂'s (010) walls three bindings fell by 8 to 38%, most for a charged vacancy that had held the wall partway through a step. So barriers, and such bindings, hold only for the cell that is named. Other walls of fluorites, and the niobates, hadn't been compared so. In 16 cases VASP's bindings on the same structures differed by 4% on average. Three times as many shaken copies changed none of 15 defects in AlN, HfO₂ and PbTiO₃ by over 1 meV, but shakes can miss a lower form altogether. Only fluorites can have had such starts, and the method says if they did. ", "series": ["The 180° wall on (010), with the tetragonal pattern reversed and the polar layers in register, which is locally Pbca, moving so that the threefold oxygens pass through the cations' plane, into the next tetrahedron along c, in Hf₀.₅Zr₀.₅O₂ (ordered, in planes that alternate along c), on its own relaxed lattice, with a defect at (0, 0, 0) and (0.25, −0.25, 0.25) of the non-polar parent's cell, in a supercell of 168 sites, changing the defect", "The 180° wall on (010), with the tetragonal pattern reversed and the polar layers in register, which is locally Pbca, moving so that the threefold oxygens pass through the cations' plane, into the next tetrahedron along c, with Ta in place of a cation paired with N in place of O, neutral, at (0, 0, 0) and (0.25, −0.25, 0.25) of the non-polar parent's cell, in a supercell of 168 sites, changing the crystal"], "lab_check": "No measured wall energy, barrier or binding energy was found for HfO₂ or ZrO₂, so these values are unchecked. Of the first twelve 180° walls calculated in Hf₀.₅Zr₀.₅O₂, the main method's lowest is the one that is locally Pbca, which is the one that has been imaged (PMC8814215). That is a weak test, since earlier calculations agree. A preprint's line scans find more La at two of HfO₂'s walls than in the domains (arXiv:2603.15041), and our mark, set beforehand, was that La paired with a vacancy binds by over 0.05 eV at more than half of the walls. It does so at four of the six that were calculated, one of them by only 0.07 eV, and the other two give no binding, since the vacancy hops. That too is weak, as it tests only a sign, and our rule for telling a hop was settled after those runs.", "frame": "The wall lies in the xy plane, with the domain A above it and B below, and a step moves it upwards, so that B grows. From the non-polar parent, A's cations are shifted against its anions towards +x, and B's towards −x, and at a 90° wall both towards +z as well. A row is a line of atoms along x.", "meanings": "The binding energy is how far the lowest of the wall's places lies below the defect deep in the domain that it prefers. It's about zero or negative for a defect that repels the wall. It's counted from the named site, and another may be far lower even in a domain. The highest climb is the largest rise from any place to a later one as the wall passes, where steps beyond those calculated are taken to have the clean barrier.", "binding_energy_eV": {"r²SCAN+rVV10": 0.083, "r²SCAN": 0.087, "PBEsol": 0.08, "LDA": 0.079, "HSE06": 0.089}, "energy_deep_in_B_less_that_deep_in_A_eV": {"r²SCAN+rVV10": 0.0, "r²SCAN": 0.001, "PBEsol": 0.0, "LDA": 0.0, "HSE06": 0.001}, "clean_wall's_barrier_eV": {"r²SCAN+rVV10": 0.743, "r²SCAN": 0.774, "PBEsol": 0.729, "LDA": 0.766, "HSE06": 0.849}, "barrier_of_the_step_through_the_defect_upwards_and_downwards_eV": {"r²SCAN+rVV10": [0.764, 0.868], "r²SCAN": [0.794, 0.904], "PBEsol": [0.753, 0.854], "LDA": [0.787, 0.884], "HSE06": [0.874, 0.987]}, "highest_climb_to_pass_the_defect_upwards_and_downwards_eV": {"r²SCAN+rVV10": [0.826, 0.868], "r²SCAN": [0.861, 0.904], "PBEsol": [0.809, 0.854], "LDA": [0.845, 0.884], "HSE06": [0.939, 0.987]}, "agreement": "The methods agree on the sign of the defect's binding energy to the wall, and span 11% of the largest value. The methods agree on the sign of the barrier of the step through the defect, as the mean of its two directions, less the clean wall's, and span 14% of the largest value. The methods agree on the sign of the highest climb to pass the defect, in the harder direction, less the clean wall's barrier, and span 14% of the largest value.", "as_the_wall_passes": {"states": ["defect deep in A", "wall 8.2 Å below the pair's middle", "top of band 1", "wall 3.2 Å below the pair's middle", "top of band 2", "wall 1.9 Å above the pair's middle", "top of band 3", "wall 6.9 Å above the pair's middle", "defect deep in B"], "energies_eV": {"r²SCAN+rVV10": [0.0, 0.003, 0.774, 0.022, 0.786, -0.083, 0.694, -0.004, 0.0], "r²SCAN": [0.0, 0.004, 0.807, 0.023, 0.817, -0.087, 0.725, -0.005, 0.001], "PBEsol": [0.0, 0.003, 0.759, 0.02, 0.774, -0.08, 0.68, -0.005, 0.0], "LDA": [0.0, 0.002, 0.795, 0.018, 0.806, -0.079, 0.715, -0.004, 0.0], "HSE06": [0.0, 0.005, 0.885, 0.024, 0.898, -0.089, 0.798, -0.004, 0.001]}}, "in_r²SCAN+rVV10": {"clean_wall_energy_mJ_per_m2": -31, "single_domain": {"lattice_Å": {"a": 5.251, "b": 5.039, "c": 5.063}, "change_of_polarisation_as_the_wall_passes_by_Berry_phases_µC_per_cm2": 134.4}, "deep_in_A": {"Ta in place of Hf": {"distances_to_the_nearest_counter_ions_Å": [1.92, 1.97, 2.07, 2.09, 2.19, 2.19, 2.26, 3.39], "Bader_charge": 2.92}, "N in place of O": {"distances_to_the_nearest_counter_ions_Å": [1.92, 2.07, 2.19, 3.23], "Bader_charge": -1.6}, "from_the_first_part_to_the_second_Å": [0.61, 1.57, -0.92], "furthest_move_of_a_host_atom": "O, by 0.09 Å"}, "deep_in_B": {"Ta in place of Hf": {"distances_to_the_nearest_counter_ions_Å": [1.92, 1.97, 2.07, 2.09, 2.19, 2.19, 2.26, 3.39], "Bader_charge": 2.92}, "N in place of O": {"distances_to_the_nearest_counter_ions_Å": [1.92, 2.07, 2.18, 3.23], "Bader_charge": -1.6}, "from_the_first_part_to_the_second_Å": [-0.61, 1.57, -0.92], "furthest_move_of_a_host_atom": "O, by 0.10 Å"}, "at_the_lowest_of_the_wall's_places": {"Ta in place of Hf": {"distances_to_the_nearest_counter_ions_Å": [1.9, 1.98, 2.08, 2.12, 2.15, 2.16, 2.3, 3.34], "Bader_charge": 2.9}, "N in place of O": {"distances_to_the_nearest_counter_ions_Å": [1.9, 2.08, 2.2, 3.26], "Bader_charge": -1.6}, "from_the_first_part_to_the_second_Å": [-0.58, 1.57, -0.9], "furthest_move_of_a_host_atom": "O, by 0.09 Å"}}, "from_the_last_filled_level_to_the_first_empty_one_on_the_k-mesh_deep_in_A_deep_in_B_and_at_the_lowest_place_eV": {"r²SCAN+rVV10": [3.7, 3.69, 3.75], "HSE06": [4.64, 4.64, 4.7], "with_the_walls_and_no_defect": {"r²SCAN+rVV10": 4.6, "HSE06": 5.72}}, "structure_in_r²SCAN+rVV10": {"about": "The atoms within 3.9 Å of the first-named part of the defect at the lowest of the wall's places, in Å from it.", "atoms": ["Ta 0.000 0.000 0.000", "N -0.583 1.570 -0.898", "O -0.540 -1.014 -1.607", "O 1.870 0.310 -0.868", "O -1.219 0.937 1.464", "O -1.246 -1.484 0.936", "O 1.255 1.049 1.410", "O 1.254 -1.660 0.974", "Zr -2.492 2.148 0.035", "Zr 2.548 2.161 0.043", "O -3.196 0.345 -0.914", "O 1.936 -2.288 -1.711", "Hf -0.013 2.515 2.365", "Zr 2.511 -0.478 2.354", "Zr -2.541 -0.473 2.371", "O 0.641 -0.992 3.349", "Hf 0.001 -2.723 2.336", "Zr -2.458 -0.450 -2.636", "Hf 0.069 2.499 -2.639", "Zr 2.600 -0.476 -2.642", "O -0.651 -3.636 -0.944", "Hf 0.076 -2.770 -2.639"]}, "run_times": ["r²SCAN+rVV10 relaxation of the unit cell in our DFT code, with starts or steps proposed by the learned potential PET-MAD, and its Berry phases (12 atoms): 55 s on 8 vCPUs (AMD EPYC).", "r²SCAN+rVV10 relaxations and elastic bands of a clean wall in our DFT code, with starts or steps proposed by the learned potential PET-MAD (84 atoms): 2,424 s on 8 vCPUs (AMD EPYC).", "r²SCAN+rVV10 single points in our DFT code, with a search for lower electronic states (84 atoms): 437 s on 8 vCPUs (AMD EPYC).", "r²SCAN+rVV10 relaxations and elastic bands of the clean wall in the defect's cell, in our DFT code, with starts or steps proposed by the learned potential PET-MAD (168 atoms): 2,375 s on 16 vCPUs (AMD EPYC).", "r²SCAN+rVV10 relaxations of the defect with the wall at one place, in our DFT code, with starts or steps proposed by the learned potential PET-MAD, 6 runs (168 atoms): 226 to 462 s each on 16 vCPUs (AMD EPYC, AMD EPYC 9755, Intel Xeon).", "r²SCAN+rVV10 relaxations in our DFT code, where the defect's forms at the wall's places differed, from each other's: 3 s on 16 vCPUs (AMD EPYC 9R45).", "a search by the learned potential PET-MAD for forms of the defect with one anion moved far, and r²SCAN+rVV10 relaxations in our DFT code of any low ones, 6 runs: 98 to 162 s each on 16 vCPUs (AMD EPYC, Intel Xeon).", "r²SCAN+rVV10 elastic bands of one step of the wall, in our DFT code, with starts or steps proposed by the learned potential PET-MAD, 3 runs (168 atoms): 972 to 2,692 s each on 16 vCPUs (AMD EPYC, Intel Xeon).", "r²SCAN+rVV10 single points in our DFT code, with a search for lower electronic states, 2 runs (168 atoms): 890 to 2,495 s each on 16 vCPUs (AMD EPYC, Intel Xeon Platinum 8488C).", "r²SCAN relaxation of the unit cell in our DFT code, with starts or steps proposed by the learned potential PET-MAD, and its Berry phases (12 atoms): 61 s on 8 vCPUs (AMD EPYC).", "r²SCAN single points in our DFT code, with a search for lower electronic states, 2 runs (168 atoms): 510 to 1,578 s each on 16 vCPUs (AMD EPYC).", "PBEsol relaxation of the unit cell in our DFT code, with starts or steps proposed by the learned potential PET-MAD, and its Berry phases (12 atoms): 62 s on 8 vCPUs (AMD EPYC).", "PBEsol single points in our DFT code, with a search for lower electronic states, 2 runs (168 atoms): 117 to 521 s each on 16 vCPUs (AMD EPYC, Intel Xeon).", "LDA relaxation of the unit cell in our DFT code, with starts or steps proposed by the learned potential PET-MAD, and its Berry phases (12 atoms): 55 s on 8 vCPUs (AMD EPYC).", "LDA single points in our DFT code, with a search for lower electronic states, 2 runs (168 atoms): 130 to 529 s each on 16 vCPUs (AMD EPYC, Intel Xeon).", "HSE06 relaxation of the unit cell in our DFT code, with starts or steps proposed by the learned potential PET-MAD (12 atoms): 60 s on 8 vCPUs (AMD EPYC).", "HSE06 single points in our DFT code, with a search for lower electronic states (168 atoms): 93 s on one H200.", "HSE06 single points in our DFT code, with a search for lower electronic states (168 atoms): 11,028 s on 16 vCPUs (AMD EPYC)."]}